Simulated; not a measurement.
{"formula": "La9Sn3C2", "space_group": "P-3m1", "property": "Bader charges", "method": {"name": "r²SCAN, with Bader's analysis of the density", "program": "our DFT code", "known_error": "In our tests on over 100 crystals, our DFT code's and VASP's mean charges of an element differed by 0.01 e in the median, and by about 0.3 e at most, in perchlorates, where our DFT code's match a calculation with all the electrons."}, "notes": ["Sites are numbered by element in the order of the structure's list, and are given only where an element's atoms differ by 0.05 e or more.", "A Bader charge is not an oxidation state: in a salt it's usually smaller, and in an alloy it also counts how the atoms share the space.", "Our own script averages the atoms' charges, and gives any maximum of the density on a bond between two like atoms of a non-metal or metalloid to those atoms.", "Electrons between the atoms, as in an electride, count as an atom's unless the density has a maximum there.", "The values leave out spin–orbit coupling.", "The remaining notes are on the crystal's structure and ground state.", "r²SCAN can give a metal moments that are too large, or that the real one lacks, and can choose the wrong order."], "caution": "The crystal's structure or ground state is in some doubt; see the notes after the results.", "structure": {"cell": {"a": 7.296, "c": 8.92}, "sites": [["La", "3e", 0.5, 0, 0], ["La", "6i", 0.1696, 0.8304, 0.3316], ["Sn", "1a", 0, 0, 0], ["Sn", "2d", "1/3", "2/3", 0.6663], ["C", "2d", "1/3", "2/3", 0.1803]], "relaxed_in": "r²SCAN", "starting_structure": "a calculated one from the Alexandria database"}, "values": {"mean_charges_e": {"La": 1.09, "Sn": -1.97, "C": -1.95}, "charges_of_unlike_sites_e": {"La1": 1.25, "La2": 1.01}, "mean_basin_volumes_Å3": {"La": 26.6, "Sn": 46.2, "C": 16.3}, "electrons_outside_the_atoms_per_formula_unit": 0.02}, "ground_state": {"method": "r²SCAN", "program": "our DFT code", "energy_above_hull_meV_per_atom": 0, "magnetic_order": "ferromagnetic", "kind_of_order_is_decided_in_this_method": false}, "notes_on_the_results": {"notes": ["The density has maxima away from the nuclei, whose 0.02 electrons per formula unit belong to no atom.", "The remaining notes are on the crystal's structure and ground state.", "The magnetic order is undecided, since a rougher run with opposed spins, which are slight within the atomic spheres, ended near or below parallel spins and wasn't followed up."]}, "run_times": {"this_property": ["Our DFT code, r²SCAN single point with Bader charges (14 atoms, 288 k-points, spin-polarised): 54 s on 16 vCPUs (AMD EPYC)."]}}